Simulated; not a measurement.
{"formula": "SrAl3", "space_group": "P6_3/mmc", "property": "optical response and colour of a metal", "method": {"name": "r²SCAN", "program": "dft", "known_error": "In our tests on 21 metals, its reflectance near 633 nm missed the measured one by 4 percentage points in the median, but by 19 to 28 in copper, TiN and AuAl₂, and in an earlier test by 38 in VN."}, "notes": ["The spectrum is that of independent particles, without local fields or spin–orbit coupling. The free electrons' damping isn't calculated, but taken as 0.1 eV. The transitions between bands are smeared by 0.1 eV, and their lifetimes, which would smooth peaks and dips, are left out.", "A reflectance is a flat surface's at normal incidence, and the colour is that of its mirror reflection in daylight. They and ε are means over polarisations. The film is free-standing and has that mean ε, and the sunlight is AM1.5G. The sphere is far smaller than the wavelength, and a value for a range is a mean over photon energy. The dip is the lowest clear local minimum from 390 to 750 nm, and its place is only rough.", "The lowest plasmon is taken as the first energy at which ε₁ rises through zero with an ε₂ under 2, or under 5 if that zero is sharp. The strongest peak of energy loss can lie far higher. Over 8 eV ε₁ often grazes zero, so the plasmon can be many eV wide, and another zero could have counted. Its energy hasn't been tested against measurement."], "caution": "The crystal's structure or ground state is in some doubt; see the notes after the results.", "structure": {"cell": {"a": 5.779, "c": 18.229}, "sites": [["Sr", "2c", "1/3", "2/3", 0.25], ["Sr", "4f", "1/3", "2/3", 0.0374], ["Al", "2a", 0, 0, 0], ["Al", "2b", 0, 0, 0.25], ["Al", "2d", "1/3", "2/3", 0.75], ["Al", "12k", 0.1686, 0.3372, 0.63]], "relaxed_in": "r²SCAN", "starting_structure": "a calculated one from the Alexandria database"}, "values": {"unscreened_plasma_energy_of_free_electrons_eV": 4.02, "least_unscreened_plasma_energy_over_polarisations_eV": 3.95, "polarisation_of_plasmon_and_onset": "none, as they are those of the mean ε", "lowest_plasmon_eV": 12.91, "interband_onset_eV": null, "reflectance_percent": {"450 nm": 63, "550 nm": 64, "633 nm": 64, "650 nm": 65}, "permittivity_at_633_nm": {"ε1": -9.4, "ε2": 22}, "dip_in_reflectance": {"wavelength_nm": 440, "reflectance_percent": 63}, "interband_ε2": {"0.5 eV": 102, "0.75 eV": 87, "1 eV": 56, "1.25 eV": 40, "1.5 eV": 28, "2 eV": 22, "3 eV": 14, "5 eV": 3.8}, "plasmonic_quality_−ε1/ε2_at_633_nm": 0.42, "colour_CIELAB": {"L*": 84, "a*": 0, "b*": 0, "C*": 0}, "sunlight_absorbed_by_an_opaque_piece_percent": 30, "daylight_through_a_10_nm_film_percent": 19, "width_of_hyperbolic_range_eV": 0.0, "absorption_of_a_small_sphere_in_water_um2_per_um3": {"400 to 700 nm": 13, "700 to 1350 nm": 3.6}, "mean_interband_ε2_from_800_to_2500_nm": 61}, "ground_state": {"method": "r²SCAN", "program": "dft", "energy_above_hull_meV_per_atom": 43, "magnetic_order": "none"}, "notes_on_the_results": {"notes": ["The free electrons' plasma energy is 4.02 eV (4.0 across c and 4.2 along c). With the transitions between bands, the lowest plasmon lies at 12.91 eV, where the mean ε₁ rises through zero and ε₂, with the free electrons' part, is 0.13.", "The mean ε₂ of the transitions between bands is already over 1 at 0.3 eV, the lowest energy that is looked at, so no onset is given. A clear window, in which it stays under 1 just above the plasmon, is looked for only where the plasmon lies under 5 eV.", "At 633 nm, depending on the polarisation, it reflects 63% across c and 67% along c, a contrast of 4 points.", "The absorption of a small sphere of it in water has no strong, clear peak between 0.5 and 5 eV, but rises to 90 μm² per μm³ by 5 eV. The sphere's plasmon needs ε₁ near −3.5 and a small ε₂.", "The remaining notes are on the crystal's structure and ground state.", "Learned potentials relaxed some other structures of this formula and put them higher, and DFT didn't calculate them, so one may still be lower."]}, "run_times": {"this_property": ["r²SCAN single point with independent-particle optics (24 atoms, 192 k-points, 240 bands, k·p interpolation between the k-points): 49 s on 16 vCPUs (AMD EPYC)."]}}